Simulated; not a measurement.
{"formula": "Na4MgGe2Se6", "space_group": "C2", "property": "band gap", "method": {"name": "HSE06, without phonons or spin–orbit coupling, but for the values that name the coupling", "program": "dft", "known_error": "In our tests on 150 semiconductors to which it gave 1 to 4 eV, HSE06 missed the measured gap by 0.3 eV on average, and was up to about 1 eV too narrow in ionic ones."}, "notes": ["HSE06's band edges were sought on its k-mesh, at points where the ground state's bands lie at or near their edges, and where its own levels pointed to a narrower gap. So a place that symmetry doesn't fix is usually taken from those bands, and is only rough.", "In our tests on 16 gaps under 4 eV, HSE06 with the coupling was 0.2 eV narrower than measured on average, and it can be 1 eV narrower in an ionic crystal.", "Coordinates of k are in the reciprocal axes of the conventional cell."], "structure": {"cell": {"a": 7.74, "b": 11.987, "c": 7.103, "beta": 106.85}, "sites": [["Na", "2a", 0, 0, 0], ["Na", "2a", 0, 0.3093, 0], ["Na", "2a", 0, 0.6753, 0], ["Na", "2b", 0, 0.8465, 0.5], ["Mg", "2b", 0, 0.485, 0.5], ["Ge", "4c", 0.1627, 0.1617, 0.5562], ["Se", "4c", 0.2255, 0.504, 0.2507], ["Se", "4c", 0.2292, 0.6507, 0.7207], ["Se", "4c", 0.2326, 0.3313, 0.7354]], "relaxed_in": "r²SCAN", "starting_structure": "a calculated one from the Materials Project"}, "values": {"band_gap_eV": 2.85, "gap_type": "indirect, but nearly direct", "valence_top_at": "near k = (0.28, 0, 0.19)", "conduction_bottom_at": "near k = (0.14, 0, 0.38)", "least_direct_gap_eV": 2.87, "least_direct_gap_at": "near k = (0.22, 0, 0.34)", "band_gap_with_spin_orbit_eV": 2.8}, "measured": ["Measured: band gap 2.53 eV (UV-vis-NIR diffuse reflectance).", "Measured: band gap 2.53 eV."], "ground_state": {"method": "r²SCAN", "program": "dft", "energy_above_hull_meV_per_atom": 0, "band_gap_eV": 2.34, "magnetic_order": "none"}, "notes_on_the_results": {"notes": ["At their nearest, the two edges' k-points lie 0.18 Å⁻¹ apart.", "The gap with spin–orbit coupling is HSE06's, less the 0.05 eV that the coupling takes from the gap in r²SCAN on this structure."]}, "run_times": {"this_property": ["HSE06 single point with band energies (13 atoms, 30 k-points, bands at 9 k-points): 66 s on 16 vCPUs (AMD EPYC).", "r²SCAN+SOC single point with band energies (13 atoms, 30 k-points, with a search for the band edges over many further k-points): 64 s on 16 vCPUs (AMD EPYC).", "Together these used 35 vCPU-minutes.", "Of these, the runs added for a study of the band edges with spin–orbit coupling (methods run: r²SCAN+SOC) used 17 vCPU-minutes.", "A calculation may also rest on runs that weren't added for it."]}}